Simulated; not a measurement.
{"formula": "SrNbO2N", "space_group": "I4/mcm", "property": "refractive index and optical absorption", "method": {"name": "r²SCAN by independent particles, moved to HSE06's gap, without excitons, local fields, phonons or spin–orbit coupling", "program": "dft", "known_error": "In our tests on 54 crystals with direct gaps over 1.2 eV, it missed the refractive index measured below the gap by 3% on average, while Abbe numbers were about a quarter too high, and absorption near the edge was often only half the measured."}, "notes": ["The onsets share the error of HSE06's gap. In our tests on 150 semiconductors to which it gave 1 to 4 eV, HSE06 missed the measured gap by 0.3 eV on average, and was up to about 1 eV too narrow in ionic ones."], "caution": "Some of these results are doubtful; see the notes after them.", "structure": {"cell": {"a": 5.635, "c": 8.185}, "sites": [["Sr", "4b", 0, 0.5, 0.25], ["Nb", "4c", 0, 0, 0], ["O", "8h", 0.2005, 0.7005, 0], ["N", "4a", 0, 0, 0.25]], "relaxed_in": "r²SCAN", "starting_structure": "a calculated one from the Open Quantum Materials Database"}, "values": {"refractive_index_at_long_wavelengths": 2.71, "electronic_permittivity": 7.53, "refractive_index_at_589_nm": 3.09, "refractive_index_at_589_nm_by_polarisation": {"across c": 2.4, "along c": 4.47}, "birefringence_at_long_wavelengths": 0.909, "birefringence_at_589_nm": 2.073, "abbe_number": null, "onset_of_direct_absorption_at_1_per_μm_eV": 1.67, "onset_above_band_gap_eV": 0.24, "onset_of_direct_absorption_at_10_per_μm_eV": 2.26, "direct_absorption_at_589_nm_per_μm": 4.5, "efficiency_of_an_ideal_solar_cell_0.5_μm_thick_by_direct_absorption_percent": 24.4}, "ground_state": {"method": "r²SCAN", "program": "dft", "energy_above_hull_meV_per_atom": 59, "magnetic_order": "none"}, "notes_on_the_results": {"notes": ["Every transition is moved up by 0.86 eV, which makes the least direct gap 1.50 eV, as in HSE06. The band gap in HSE06 is 1.43 eV, and without phonons nothing is absorbed between the two.", "The transition across r²SCAN's least direct gap, at Γ, is forbidden or nearly so: its Kane energy 2|p|²/m is under 0.01 eV. The first transition at that point whose mean Kane energy is 1 eV or more lies 0.70 eV higher.", "Some polarisation reaches 1 per μm at 1.66 eV, and at 1.93 eV all of them do, a spread of 0.27 eV. By axis, it is first reached at 1.66 eV across c and 1.93 eV along c.", "Up to 9 eV, the mean ε₂, smoothed by 0.1 eV, has peaks of 6.7 at 2.7 eV, 7.1 at 4.7 eV and 5.1 at 6.8 eV.", "Light of 589 nm lies above the direct gap, so the index there is the real part of a complex one, which we haven't tested and which can change fast with the wavelength. The mean index rises by 0.1670 from 656 to 486 nm, for an Abbe number of 12.5, which doesn't count, since the crystal absorbs at or near those wavelengths.", "The mean indices, the absorption, its onsets and the efficiency are from n and k averaged over the three principal polarisations, whose permittivities are the eigenvalues of the complex tensor. The electronic permittivity is the mean of those eigenvalues in the static limit, and so needn't be the mean index squared. At 589 nm the three polarisations have indices of 2.40, 2.40 and 4.47, and coefficients 4πk/λ of 5.7, 5.7 and 2.0 per μm. Where the polarisations differ much, a real film or powder can be far from their mean, depending on its grains' size and orientation.", "Sunlight (AM1.5G) offers 31.6 mA/cm² above the band gap of 1.43 eV, of which a film 500 nm thick on a mirror, with no reflection at its front, absorbs 23.5 by direct transitions. With only the radiative loss of a perfect absorber with that gap, a film's efficiency would be 24.4%. That is as uncertain as the absorption near the edge.", "The shift exceeds the gap that it corrects, so the strength of the absorption near the edge is uncertain.", "The remaining notes are on the crystal's structure and ground state.", "The crystal lies 59 meV per atom above another structure of this formula, one from OQMD in space group Ima2.", "At its size, the gap in r²SCAN is typically 20 to 40% too narrow, by our tests, and can be under half the real one."]}, "run_times": {"this_property": ["HSE06 single point with band energies (10 atoms, 5×5×5 k-mesh, bands at 3 k-points): 12 s on 16 vCPUs (Intel Xeon).", "r²SCAN single point with independent-particle optics (10 atoms, 245 k-points, 90 bands, k·p interpolation between the k-points): 65 s on 4 vCPUs (Intel Xeon).", "r²SCAN single point with independent-particle optics (10 atoms, 245 k-points, 1 k-point for the optics, 34 empty bands): 14 s on 4 vCPUs (Intel Xeon).", "Together these used 8.5 vCPU-minutes."]}}